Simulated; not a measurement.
{"reaction": "[Fe(CN)₄(H₂O)₂]²⁻ + CN⁻ ⇌ [Fe(CN)₅(H₂O)]³⁻ + H₂O", "what": "Binding of CN⁻, to give Fe(II) with 5 × cyanide, at a net charge of −3", "ligand": {"name": "cyanide", "as_a_neutral_molecule": "HCN", "SMILES_without_its_movable_protons,_and_with_its_donors_numbered": "[C-:1]#[N:2]"}, "about": "An equilibrium in water at 25 °C and infinite dilution, of the sort that decides what wet etches, cleans and polishes dissolve and keep in solution. A complex here has one central atom, and is given in its lowest form found, with whatever number of bound waters that has. Ions and ligands are crossed to fill series, so many of these species would really precipitate, polymerise or react further, or form too slowly to be seen, and none of that is considered.", "series": ["Binding of CN⁻, to give M(II) with 5 × cyanide, at a net charge of −3", "Binding of L, with a charge of −1, to give Fe(II) with 5 × L, at a net charge of −3", "Binding of CN⁻, to give Fe(II) with n × cyanide, at a net charge of +2 − n"], "method": {"solvent": "There are two models of the water, both inside a continuum. The fuller one gives each solute 12 explicit outer waters, beyond any that are bound to its centre. The other has no outer waters. The continuum has no hydrogen bonds, and hydrates small or highly charged ions too weakly, so without outer waters a reaction that neutralises charge is often too favourable by many powers of ten.", "structures": "The learned potential OrbMol-v2, with a cheap continuum and corrections from DFT, searched the number of bound waters, the donors, the protons' places, the shape and the conformation. The lowest forms were then relaxed in B3LYP-D4 by PySCF, in C-PCM water with SMD's radii, with def2-SVP on H to F, def2-TZVP on heavier atoms (less the main groups' f functions), and diffuse functions on N, chalcogens and halogens. They were ranked by their free energy in ωB97M-V, the main method, less 8 kJ/mol for each bound water, which is our estimate of its gain from outer waters. The lowest was given outer waters, as were any close second and any likely form with one or two more bound waters, which may last only among outer ones. The lowest of those was then taken, by that method and the potential's vibrations, or by DFT's own where those were in doubt. It's used in every method. The model with no outer waters uses the form from which that cluster was begun, which needn't be its own lowest. Except under its clusters, a species is described below as it is with no outer waters.", "outer_waters": "The learned potential searched about 250 arrangements of the outer waters on that form, and B3LYP-D4 relaxed the whole of the likeliest cluster in which the solute keeps its protons and ligands. Its vibrations are from one-sided differences of DFT's forces, less the potential's estimate of their anharmonic error. A solute X has the chemical potential of X(H₂O)₁₂, less that of (H₂O)₁₂ at a twelfth of the liquid's concentration. One minimum so stands for the liquid's many arrangements. Bound waters may come off as it relaxes, which leaves more than 12 outer ones, and those further ones are subtracted at water's own chemical potential. The solute's conformation isn't searched again among the waters, so it may keep an inner hydrogen bond that they would really open. A free ligand, or an ion with only water's ligands, usually has the mean of two or three independent searches. Any CCSD(T) value with outer waters is ωB97M-V's, plus what CCSD(T) changes in the reaction without them, in which each proton is for this counted as H₃O⁺ less H₂O. There is none if a species has another form among the waters.", "free_energies": "All methods share the terms for nuclear motion: a rigid rotor with B3LYP-D4's unscaled harmonic vibrations, from differences of its forces, with Grimme's free-rotor entropy for modes under about 100 cm⁻¹. Small imaginary wavenumbers, which waters' nearly free turns often give, count as real. The terms include the spin's multiplicity and the symmetry number, which for a complex and its clusters is that of its donors on the nearest ideal polyhedron, halved if it's chiral and its ligand isn't. A linear complex has the whole molecule's, if that is larger. Other forms, conformers and orbital degeneracy aren't counted. Solutes are at 1 mol/L, and water is the pure liquid.", "stand_ins": "So it searched again, with a closed-shell element standing in for the centre, for the forms and outer waters of [Fe(CN)₄(H₂O)₂]²⁻, and for the forms and outer waters of [Fe(CN)₅(H₂O)]³⁻. DFT relaxed both results with the real element, and the second was taken if it was clearly lower or a new form.", "energies": "Final energies are single points by PySCF, in the def2-TZVPD basis with density fitting, in SMD's continuum of water at 25 °C, with SMD18's radii for Br and I and at least 2 Å for each metal. Elements past Kr have def2's scalar-relativistic core potentials, and there is no other relativity, no spin–orbit coupling and no counterpoise correction. The second continuum is C-PCM, with 1.2 times the van der Waals radii (1.32 Å for H, and at least 2.4 Å for metals) and no surface tensions. The values in a vacuum are on the same structures. There most ions with two or more negative charges don't bind their last electrons, which only the basis holds in. ", "water": "With outer waters, a water molecule's chemical potential is the step from (H₂O)₁₂ to (H₂O)₁₃, by the means of about 16 searches of each. Without them, it's that of one molecule in the continuum, at 55.34 mol/L.", "properties": "Charges, spins and Wiberg's bond orders are of ωB97M-V's orbitals in SMD, in intrinsic atomic orbitals that are built on the free atoms' Hartree–Fock orbitals. The frontier levels are that calculation's too, where the lowest empty one is often a diffuse state, and the dipole is about the centre of mass.", "tests": "Of 464 species that were searched again with twice the starts, 13 came out over 14 kJ/mol lower with outer waters, which is 2.5 powers of ten in a constant, and 13 as much higher. The largest fall was 25 kJ/mol. Of 925 searches of outer waters on ions that had several, 1 ended over 25 kJ/mol above their middle one, or the lower of two. Such a stray is left out, but wouldn't be noticed in a complex with a ligand, which nearly always has only one. In 189 reactions with no outer waters, ωB97M-V/def2-QZVPPD was 2.9 kJ/mol from the main method on average (4.2% of their free energies' mean size). In 189 reactions with no outer waters, ωB97M-V by Psi4 was 0.9 kJ/mol from the main method on average (1.3% of their free energies' mean size).", "runs": "The runs below include those on rival forms, whose warnings needn't apply to the forms that are used."}, "results": [{"model": "with 12 outer waters", "equation": "[Fe(CN)₄(H₂O)₂]²⁻ + CN⁻ ⇌ [Fe(CN)₅(H₂O)]³⁻ + H₂O", "known_error": "Against 553 binding constants that were measured, or follow from measured constants, ωB97M-V's values with 12 outer waters were 2.5 powers of ten off on average (50% of their mean size), with a mean error of +1.8. The other methods' average misses were: PBE0-D3(BJ) 3.3, r²SCAN-D4 2.9, CCSD(T) 2.5 (on 131). Between like-charged cases that differ only in the ion or the ligand, the 2741 changes were off by 67% of their measured mean size, and 92% of the 1754 of a power of ten or more had the right sign. Within one oxidation state, the 2708 changes were off by 67% of their measured mean size, and 92% of the 1736 of a power of ten or more had the right sign. The check of ωB97M-V, whose marks were 2 powers of ten, 50% and 85%, was missed. For the 270 with a ligand that we class, like this one, as binding by one donor, the mean error was +0.3, with a standard deviation of 1.9. For the 8 with this ion, the mean error was +4.6, with a standard deviation of 3.8. For the 3 with this ligand, the mean error was +0.3. Too few have this case's charges to give an error for those.", "scatter": "Independent searches of one solute's outer waters scatter by about 6 kJ/mol, which here is a standard deviation of about 1.5 in the value.", "log₁₀ K of binding": {"ωB97M-V": 8.4, "PBE0-D3(BJ)": 10.8, "r²SCAN-D4": 10.9}, "agreement": "The 3 methods agree in sign, and span 2.5, or 30% of ωB97M-V's value. They share the structures and the model of the water, whose errors aren't in that spread."}, {"model": "with no outer waters", "equation": "[Fe(CN)₄(H₂O)₂]²⁻ + CN⁻ ⇌ [Fe(CN)₅(H₂O)]³⁻ + H₂O", "known_error": "Against 553 binding constants that were measured, or follow from measured constants, ωB97M-V's values with no outer waters were 9.3 powers of ten off on average (185% of their mean size), with a mean error of +9.3. The other methods' average misses were: PBE0-D3(BJ) 10.0, r²SCAN-D4 10.1, LC-ωPBE-D3(BJ) 10.4, CCSD(T) 9.1 (on 188). Between like-charged cases that differ only in the ion or the ligand, the 2741 changes were off by 121% of their measured mean size, and 93% of the 1754 of a power of ten or more had the right sign. Within one oxidation state, the 2708 changes were off by 120% of their measured mean size, and 93% of the 1736 of a power of ten or more had the right sign. The check of ωB97M-V, whose marks were 2 powers of ten, 50% and 85%, was missed. For the 270 with a ligand that we class, like this one, as binding by one donor, the mean error was +6.9, with a standard deviation of 5.1. For the 8 with this ion, the mean error was +8.9, with a standard deviation of 8.7. For the 3 with this ligand, the mean error was +0.2. Too few have this case's charges to give an error for those.", "log₁₀ K of binding": {"ωB97M-V": 9.3, "PBE0-D3(BJ)": 11.8, "r²SCAN-D4": 13.4, "LC-ωPBE-D3(BJ)": 11.9}, "agreement": "The 4 methods agree in sign, and span 4.1, or 44% of ωB97M-V's value. They share the structures and the model of the water, whose errors aren't in that spread.", "in_another_continuum": {"ωB97M-V in C-PCM": 7.0}}], "free_energy's_parts_kJ_per_mol": {"ωB97M-V energy in a vacuum": 438.4, "ωB97M-V SMD solvation": -504.0, "B3LYP-D4 nuclear motion, with spin and symmetry": 12.5, "total with no outer waters": -53.1, "ωB97M-V change to the model with outer waters": 5.2, "total with 12 outer waters": -47.9}, "species": [{"species": "[Fe(CN)₄(H₂O)₂]²⁻", "spin": "singlet", "spins_tried": ["quintet", "singlet"], "coordination_number": 6, "shape": "octahedral", "opposite_each_other": ["C of CN and C of CN", "C of CN and H₂O", "C of CN and H₂O"], "bonds_to_the_centre": [{"donor": "C of CN", "B3LYP-D4_lengths_Å": [1.904, 1.906, 1.958, 1.958], "ωB97M-V_bond_orders": [0.63, 0.63, 0.49, 0.49]}, {"donor": "H₂O", "B3LYP-D4_lengths_Å": [2.127, 2.137], "ωB97M-V_bond_orders": [0.17, 0.16]}], "ωB97M-V_charges_e": {"Fe": 0.75, "CN, on average": -0.75, "H₂O, on average": 0.12}, "most_positive_proton": {"on": "O", "ωB97M-V_charge_e": 0.426, "B3LYP-D4_bond_length_Å": 0.97}, "ωB97M-V_levels_eV": {"highest filled": -8.335, "lowest empty": 0.924}, "ωB97M-V_dipole_D": 16.82, "ωB97M-V_SMD_solvation_energy_kJ_per_mol": -801.1, "B3LYP-D4_zero_point_energy_kJ_per_mol": 217.1, "symmetry_number": 2, "searched": {"relaxations by the learned potential": 3168, "constitutions ranked by DFT": 161, "forms that DFT began to relax": 39}, "other_forms": [{"form": "[Fe(CN)₄]²⁻", "spin": "quintet", "shape": "tetrahedral", "donors": {"C of CN": 4}, "free_energy_above_it_with_no_outer_waters_kJ_per_mol": {"ωB97M-V": -12.5, "PBE0-D3(BJ)": -34.6, "r²SCAN-D4": 49.5, "LC-ωPBE-D3(BJ)": -6.7}}], "forms_compared_with_outer_waters": {"about": "Each is from its own search, and as DFT left it. Their free energies are by ωB97M-V and the learned potential's vibrations, and are unsure by about 10 kJ/mol. ", "forms": [{"form": "[Fe(CN)₄(H₂O)₂]²⁻", "spin": "singlet", "shape": "octahedral", "donors": {"C of CN": 4, "H₂O": 2}, "free_energy_kJ_per_mol": 0}, {"form": "[Fe(CN)₄]²⁻", "spin": "quintet", "shape": "tetrahedral", "donors": {"C of CN": 4}, "free_energy_kJ_per_mol": 65}]}, "its_clusters_with_outer_waters": [{"hydrogen_bonds_given_to_the_outer_waters": 4, "hydrogen_bonds_taken_from_them": 10, "ωB97M-V_charge_on_them_e": -0.27, "B3LYP-D4_bonds_to_the_centre_Å": {"C of CN": [1.892, 1.897, 1.94, 1.942], "H₂O": [2.11, 2.124]}, "ωB97M-V_chemical_potential_less_that_with_no_outer_waters_kJ_per_mol": -39.0}]}, {"species": "CN⁻", "spin": "singlet", "ωB97M-V_most_negative_donor's_charge_e": -0.61, "ωB97M-V_levels_eV": {"highest filled": -9.935, "lowest empty": 2.224}, "ωB97M-V_dipole_D": 0.54, "ωB97M-V_SMD_solvation_energy_kJ_per_mol": -266.2, "B3LYP-D4_zero_point_energy_kJ_per_mol": 12.9, "symmetry_number": 1, "searched": {"relaxations by the learned potential": 88, "constitutions ranked by DFT": 1, "forms that DFT began to relax": 4}, "its_clusters_with_outer_waters": [{"hydrogen_bonds_given_to_the_outer_waters": 0, "hydrogen_bonds_taken_from_them": 3, "ωB97M-V_charge_on_them_e": -0.23, "ωB97M-V_chemical_potential_less_that_with_no_outer_waters_kJ_per_mol": -8.0}, {"hydrogen_bonds_given_to_the_outer_waters": 0, "hydrogen_bonds_taken_from_them": 3, "ωB97M-V_charge_on_them_e": -0.22, "ωB97M-V_chemical_potential_less_that_with_no_outer_waters_kJ_per_mol": -2.8}, {"hydrogen_bonds_given_to_the_outer_waters": 0, "hydrogen_bonds_taken_from_them": 5, "ωB97M-V_charge_on_them_e": -0.25, "ωB97M-V_chemical_potential_less_that_with_no_outer_waters_kJ_per_mol": -12.7}]}, {"species": "[Fe(CN)₅(H₂O)]³⁻", "spin": "singlet", "spins_tried": ["quintet", "singlet"], "coordination_number": 6, "shape": "octahedral", "opposite_each_other": ["C of CN and C of CN", "C of CN and C of CN", "C of CN and H₂O"], "bonds_to_the_centre": [{"donor": "C of CN", "B3LYP-D4_lengths_Å": [1.9, 1.951, 1.951, 1.952, 1.952], "ωB97M-V_bond_orders": [0.64, 0.49, 0.49, 0.49, 0.49]}, {"donor": "H₂O", "B3LYP-D4_lengths_Å": [2.175], "ωB97M-V_bond_orders": [0.15]}], "ωB97M-V_charges_e": {"Fe": 0.66, "CN, on average": -0.76, "H₂O": 0.12}, "most_positive_proton": {"on": "O", "ωB97M-V_charge_e": 0.422, "B3LYP-D4_bond_length_Å": 0.97}, "ωB97M-V_levels_eV": {"highest filled": -8.011, "lowest empty": 1.087}, "ωB97M-V_dipole_D": 10.98, "ωB97M-V_SMD_solvation_energy_kJ_per_mol": -1540.5, "B3LYP-D4_zero_point_energy_kJ_per_mol": 172.3, "symmetry_number": 4, "searched": {"relaxations by the learned potential": 3696, "constitutions ranked by DFT": 136, "forms that DFT began to relax": 44}, "other_forms": [{"form": "[Fe(CN)₅]³⁻", "spin": "singlet", "shape": "square pyramidal", "donors": {"C of CN": 5}, "free_energy_above_it_with_no_outer_waters_kJ_per_mol": {"ωB97M-V": 30.0, "PBE0-D3(BJ)": 18.5, "r²SCAN-D4": 29.6, "LC-ωPBE-D3(BJ)": 21.7}}, {"form": "[Fe(CN)₅]³⁻", "spin": "quintet", "shape": "trigonal bipyramidal", "donors": {"C of CN": 5}, "free_energy_above_it_with_no_outer_waters_kJ_per_mol": {"ωB97M-V": 44.2, "PBE0-D3(BJ)": 41.1, "r²SCAN-D4": 138.8, "LC-ωPBE-D3(BJ)": 71.2}}], "B3LYP-D4_harmonic_wavenumbers_cm⁻¹": "66 82 87 89 96 102 105 108 148 151 269 332 336 342 363 364 374 375 393 461 484 486 497 503 540 556 559 589 1589 2138 2147 2148 2155 2182 3760 3834", "B3LYP-D4_atoms_Å": "Fe 0.000 0.000 0.000; C 0.262 -1.934 0.020; N 0.412 -3.101 0.037; C 1.271 0.203 -1.397; N 2.058 0.327 -2.265; C 1.390 0.203 1.356; N 2.222 0.324 2.179; C -0.327 1.923 0.049; N -0.535 3.080 0.091; C -1.454 -0.211 -1.284; N -2.344 -0.338 -2.043; O -1.443 -0.245 1.609; H -2.270 -0.590 1.238; H -1.680 0.631 1.951", "its_clusters_with_outer_waters": [{"hydrogen_bonds_given_to_the_outer_waters": 2, "hydrogen_bonds_taken_from_them": 12, "ωB97M-V_charge_on_them_e": -0.53, "B3LYP-D4_bonds_to_the_centre_Å": {"C of CN": [1.897, 1.927, 1.936, 1.938, 1.941], "H₂O": [2.159]}, "ωB97M-V_chemical_potential_less_that_with_no_outer_waters_kJ_per_mol": -50.6}], "the_first_cluster's_B3LYP-D4_atoms_Å": "Fe 0.000 0.000 0.000; C 0.244 -1.916 0.141; N 0.395 -3.076 0.255; C 1.470 0.131 -1.192; N 2.382 0.211 -1.929; C 1.164 0.253 1.515; N 1.857 0.405 2.454; C -0.295 1.916 -0.084; N -0.500 3.073 -0.083; C -1.221 -0.258 -1.483; N -2.002 -0.420 -2.346; O -1.650 -0.158 1.384; H -2.497 -0.338 0.911; H -1.787 0.713 1.837; O -1.908 2.261 2.624; H -1.190 2.167 3.301; H -1.495 2.757 1.894; O -3.958 -0.705 -0.050; H -4.583 0.036 -0.014; H -3.502 -0.604 -0.909; O 1.788 -1.765 4.412; H 1.905 -1.063 3.737; H 1.301 -2.482 3.935; O 3.788 1.367 4.289; H 3.123 1.031 3.644; H 3.256 1.716 5.019; O -1.037 5.792 0.077; H -1.684 5.887 0.791; H -0.856 4.819 0.029; O 0.183 -3.632 3.136; H -0.612 -3.068 3.305; H 0.332 -3.528 2.174; O 0.145 1.854 4.403; H 0.783 1.503 3.750; H -0.085 1.057 4.935; O -0.349 -0.594 5.609; H 0.478 -1.051 5.298; H -0.416 -0.770 6.559; O -1.873 -1.850 3.601; H -1.451 -1.368 4.345; H -1.772 -1.256 2.821; O 0.718 -5.851 0.141; H 0.601 -4.870 0.190; H 0.511 -6.163 1.034; O 4.534 0.352 -3.649; H 5.296 0.598 -3.106; H 3.772 0.308 -3.012; O -3.991 -0.821 -4.254; H -3.288 -0.682 -3.570; H -4.783 -1.052 -3.748"}], "run_times": ["a search by a learned potential (OrbMol-v2, with a cheap continuum), with single points by B3LYP-D4 in C-PCM water in PySCF, 4 runs (14 to 15 atoms): 109 to 311 s each on 16 vCPUs (AMD EPYC).", "relaxation of the likeliest forms by B3LYP-D4 in C-PCM water, in PySCF, 15 runs (9 to 15 atoms): 203 to 1,720 s each on 8 vCPUs (AMD EPYC, Intel Xeon).", "a search by a learned potential (OrbMol-v2, with a cheap continuum), with single points and forces by B3LYP-D4 in C-PCM water in PySCF, 8 runs (14 to 17 atoms): 232 to 710 s each on 16 vCPUs (AMD EPYC, Intel Xeon).", "a search by a learned potential (OrbMol-v2, with a cheap continuum and a closed-shell stand-in for the centre), with single points by B3LYP-D4 in C-PCM water in PySCF, 4 runs (14 to 15 atoms): 102 to 321 s each on 16 vCPUs (AMD EPYC).", "a search by a learned potential (OrbMol-v2, with a cheap continuum and a closed-shell stand-in for the centre), with single points and forces by B3LYP-D4 in C-PCM water in PySCF, 8 runs (14 to 15 atoms): 214 to 821 s each on 16 vCPUs (AMD EPYC, Intel Xeon).", "a search by a learned potential (OrbMol-v2, with a cheap continuum), with single points by B3LYP-D4 in C-PCM water in PySCF, 2 runs (2 to 3 atoms): 18 to 24 s each on 8 vCPUs (AMD EPYC).", "relaxation of the likeliest forms by B3LYP-D4 in C-PCM water, in PySCF, 2 runs (2 to 3 atoms): 17 to 29 s each on 4 vCPUs (AMD EPYC).", "vibrations by B3LYP-D4 in C-PCM water, in PySCF, 3 runs (2 to 9 atoms): 5 to 246 s each on 4 vCPUs (AMD EPYC).", "def2-TZVPD single points in PySCF, in four functionals in SMD water, and in ωB97M-V also in C-PCM and a vacuum, 15 runs (2 to 15 atoms): 11 to 759 s each on 4 vCPUs (AMD EPYC, Intel Xeon).", "vibrations by B3LYP-D4 in C-PCM water, in PySCF, 4 runs (11 to 15 atoms): 130 to 268 s each on 16 vCPUs (AMD EPYC, Intel Xeon).", "a search of outer waters by a learned potential (OrbMol-v2, with a cheap continuum), 6 runs (38 to 51 atoms): 283 to 1,125 s each on 32 vCPUs (AMD EPYC, Intel Xeon).", "relaxation with outer waters by B3LYP-D4 in C-PCM water, in PySCF, 9 runs (38 to 51 atoms): 224 to 3,026 s each on 16 vCPUs (AMD EPYC, Intel Xeon).", "a search of outer waters by a learned potential (OrbMol-v2, with a cheap continuum), with a closed-shell stand-in for the centre, 3 runs (45 to 51 atoms): 564 to 1,567 s each on 32 vCPUs (AMD EPYC).", "def2-TZVPD single points in PySCF, in three functionals in SMD water, 2 runs (50 to 51 atoms): 997 to 1,036 s each on 32 vCPUs (AMD EPYC).", "def2-TZVPD single points in PySCF, in three functionals in SMD water (45 atoms): 899 s on 16 vCPUs (AMD EPYC).", "vibrations with outer waters by B3LYP-D4 in C-PCM water, in PySCF, 7 runs (38 to 51 atoms): 590 to 3,602 s each on 32 vCPUs (AMD EPYC).", "def2-TZVPD single points in PySCF, in three functionals in SMD water, 3 runs (38 atoms): 683 to 754 s each on 8 vCPUs (AMD EPYC)."]}